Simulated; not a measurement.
{"formula": "Rb3K3PbBr8", "space_group": "R-3m", "property": "band gap", "method": {"name": "HSE06, without phonons or spin–orbit coupling, but for the values that name the coupling", "program": "dft", "known_error": "In our tests on ten halides of Tl or Pb, HSE06 without spin–orbit coupling missed the measured gap by 0.3 eV on average, either way."}, "notes": ["The change that spin–orbit coupling makes to the gap is from HSE06 made self-consistent with it.", "In our tests on five halides of Tl or Pb, HSE06's gap with the coupling was 0.4 to 1.0 eV narrower than the measured one.", "Coordinates of k are in the reciprocal axes of the conventional cell."], "structure": {"cell": {"a": 9.331, "c": 23.539}, "sites": [["Rb", "9d", 0.5, 0, 0.5], ["K", "9e", 0.5, 0, 0], ["Pb", "3a", 0, 0, 0], ["Br", "6c", 0, 0, 0.2544], ["Br", "18h", 0.1552, 0.8448, 0.0734]], "relaxed_in": "r²SCAN+rVV10", "starting_structure": "a calculated one from the Alexandria database"}, "values": {"band_gap_eV": 4.78, "gap_type": "indirect", "valence_top_at": "zone-boundary point k = (0, 0.5, 1)", "conduction_bottom_at": "zone-boundary point k = (0, 0, 1.5)", "least_direct_gap_eV": 4.89, "least_direct_gap_at": "zone-boundary point k = (0, 0, 1.5)", "band_gap_with_spin_orbit_eV": 4.13, "least_direct_gap_with_spin_orbit_eV": 4.25}, "ground_state": {"method": "r²SCAN+rVV10", "program": "dft", "energy_above_hull_meV_per_atom": 18, "band_gap_eV": 4.28, "band_gap_with_spin_orbit_eV": 3.63, "magnetic_order": "none"}, "run_times": {"this_property": ["HSE06 single point (15 atoms, 2×2×2 k-mesh): 5 s on 16 vCPUs (AMD EPYC).", "HSE06 single point with band energies (15 atoms, 9 k-points, bands at 2 k-points): 43 s on 16 vCPUs (Intel Xeon).", "HSE06+SOC single point with band energies (15 atoms, 9 k-points, bands at 2 k-points): 91 s on 32 vCPUs (Intel Xeon).", "Together these used 61 vCPU-minutes."]}}